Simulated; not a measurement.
{"formula": "NaLi2TiCl6", "space_group": "P1", "property": "refractive index and optical absorption", "method": {"name": "r²SCAN+U by independent particles, moved to HSE06's gap, without excitons, local fields, phonons or spin–orbit coupling", "program": "dft", "known_error": "We have no test on magnets, and in our tests on 54 other crystals with direct gaps over 1.2 eV, it missed the refractive index measured below the gap by 3% on average."}, "notes": ["In a magnet one shift for all transitions is crude, and those within an ion's own shell, which colour many such crystals, are missing.", "The onsets share the error of HSE06's gap. In our tests on 44 magnetic insulators of 3d metals, HSE06 missed the measured gap, mostly an edge of absorption, by 0.7 eV on average, and was usually too wide.", "Coordinates of k are in the reciprocal axes of the conventional cell.", "The remaining notes are on the crystal's structure and ground state.", "In our tests on five chlorides and bromides, the gap in r²SCAN with a U was up to 1.5 eV too narrow.", "r²SCAN+U can choose the wrong magnetic order, or give one to a crystal that really has none.", "A U can give moments to a compound with one d electron that really has none, as it does the metal SrVO₃, and VO₂, whose ions really pair.", "With a U, an order of the d orbitals can distort a crystal far more than it really does."], "caution": "Some of these results are doubtful; see the notes after them.", "structure": {"cell": {"a": 6.394, "b": 6.428, "c": 6.994, "alpha": 90.49, "beta": 116.89, "gamma": 119.6}, "sites": [["Na", "1a", 0, 0, 0], ["Li", "1a", 0.5906, 0.2942, 0.8907], ["Li", "1a", 0.6173, 0.815, 0.4207], ["Ti", "1a", 0.9829, 0.4912, 0.4696], ["Cl", "1a", 0.1193, 0.2405, 0.6906], ["Cl", "1a", 0.1267, 0.4341, 0.2168], ["Cl", "1a", 0.4567, 0.8854, 0.69], ["Cl", "1a", 0.5252, 0.0967, 0.213], ["Cl", "1a", 0.789, 0.6933, 0.2156], ["Cl", "1a", 0.814, 0.5715, 0.6925]], "relaxed_in": "r²SCAN+U (U = 1.4 eV on Ti)", "starting_structure": "a calculated one from the Alexandria database"}, "values": {"refractive_index_at_long_wavelengths": 1.76, "electronic_permittivity": 3.09, "refractive_index_at_589_nm": 1.8, "refractive_index_at_589_nm_by_polarisation": {"at 64° from b": 1.78, "at 45° from c": 1.8, "at 27° from a": 1.81}, "birefringence_at_long_wavelengths": 0.024, "birefringence_at_589_nm": 0.029, "abbe_number": null, "onset_of_direct_absorption_at_1_per_μm_eV": 2.91, "onset_above_band_gap_eV": 0.17, "onset_of_direct_absorption_at_10_per_μm_eV": 4.61, "direct_absorption_at_589_nm_per_μm": 0, "efficiency_of_an_ideal_solar_cell_0.5_μm_thick_by_direct_absorption_percent": 1.9}, "ground_state": {"method": "r²SCAN+U", "program": "dft", "energy_above_hull_meV_per_atom": 11, "magnetic_order": "ferromagnetic", "kind_of_order_is_decided_in_this_method": false}, "notes_on_the_results": {"notes": ["Every transition is moved up by 0.99 eV, which makes the least direct gap 2.74 eV, as in HSE06. That is also its band gap.", "The transition across r²SCAN+U's least direct gap, at the zone-boundary point k = (0.5, −0.5, 0), is forbidden or nearly so: its Kane energy 2|p|²/m is under 0.01 eV. No transition at that point up to 3.0 eV higher has a mean Kane energy of 1 eV.", "Some polarisation reaches 1 per μm at 2.89 eV, but from 3.06 to 3.97 eV none does, and only at 4.54 eV do they all. The first polarisation lies at 16° from b and the last at 39° from b, 55° apart. In between, the strongest absorption falls back to 0.00 per μm, at 3.28 eV.", "Up to 10 eV, the mean ε₂, smoothed by 0.1 eV, has peaks of 1.5 at 5.8 eV, 2.3 at 6.9 eV and 1.8 at 7.9 eV.", "The mean index rises by 0.0306 from 656 to 486 nm, for an Abbe number of 26.0, which doesn't count, since the crystal absorbs at or near those wavelengths.", "Sunlight (AM1.5G) offers 3.6 mA/cm² above the band gap of 2.74 eV, of which a film 500 nm thick on a mirror, with no reflection at its front, absorbs 0.9. With only the radiative loss of a perfect absorber with that gap, a film's efficiency would be 1.9%.", "A weaker band lies below the main absorption, and the onset at 1 per μm may be either's.", "The remaining notes are on the crystal's structure and ground state.", "The crystal's relaxation began in space group R3 with 10 atoms in the primitive cell, and didn't keep that symmetry.", "The magnetic order is undecided, since the lowest states are too close to rank with confidence.", "The gap depends on the order: in r²SCAN+U and on the same k-points, another state, with opposed spins and no net moment, has a gap that is 0.12 eV wider."]}, "run_times": {"this_property": ["HSE06 single point with band energies (10 atoms, 48 k-points, bands at 4 k-points, spin-polarised): 52 s on 16 vCPUs (Intel Xeon).", "r²SCAN+U single point with independent-particle optics (10 atoms, 216 k-points, 81 bands, k·p interpolation between the k-points, spin-polarised): 73 s on 16 vCPUs (Intel Xeon).", "r²SCAN+U single point with independent-particle optics (10 atoms, 216 k-points, 1 k-point for the optics, 22 empty bands, spin-polarised): 86 s on 16 vCPUs (Intel Xeon).", "Together these used 56 vCPU-minutes."]}}